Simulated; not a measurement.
{"formula": "C2H6CdCl2N10", "space_group": "P2_1/c", "property": "band gap", "method": {"name": "HSE06, without phonons or spin–orbit coupling, but for the values that name the coupling", "program": "dft", "known_error": "In our tests on ten ionic halides to which it gave 4 to 6 eV, HSE06 was 1.1 to 2.6 eV narrower than the measured band gap."}, "notes": ["Coordinates of k are in the reciprocal axes of the conventional cell."], "values": {"band_gap_eV": 5.36, "gap_type": "indirect", "valence_top_at": "zone-boundary point k = (0.5, 0, 0)", "conduction_bottom_at": "Γ", "least_direct_gap_eV": 5.44, "least_direct_gap_at": "Γ", "band_gap_with_spin_orbit_eV": 5.36}, "structure": {"cell": {"a": 3.677, "b": 16.518, "c": 8.301, "beta": 109.66}, "sites": [["Cd", "2a", 0, 0, 0], ["C", "4e", 0.3795, 0.1544, 0.2846], ["N", "4e", 0.0522, 0.6924, 0.4497], ["N", "4e", 0.0858, 0.2421, 0.6301], ["N", "4e", 0.1182, 0.1266, 0.1396], ["N", "4e", 0.3577, 0.236, 0.2779], ["N", "4e", 0.3954, 0.6101, 0.0866], ["H", "4e", 0.1902, 0.6378, -0.0118], ["H", "4e", 0.3564, 0.5514, 0.1126], ["H", "4e", 0.5283, 0.2218, 0.8617], ["Cl", "4e", 0.3407, 0.0552, 0.7906]], "relaxed_in": "r²SCAN+rVV10", "starting_structure": "a measured one from the Crystallography Open Database"}, "ground_state": {"method": "r²SCAN+rVV10", "program": "dft", "energy_above_hull_meV_per_atom": 198, "band_gap_eV": 4.25, "magnetic_order": "none"}, "notes_on_the_results": {"notes": ["Spin–orbit coupling doesn't change the gap in r²SCAN on this structure, and so is taken not to change HSE06's."]}, "run_times": {"this_property": ["HSE06 single point with band energies (42 atoms, 10 k-points, bands at 10 k-points): 61 s on 16 vCPUs (AMD EPYC).", "r²SCAN single point (42 atoms, 20 k-points): 19 s on 4 vCPUs (AMD EPYC).", "r²SCAN single point (42 atoms, 80 k-points): 12 s on 16 vCPUs (AMD EPYC).", "r²SCAN single point with band energies, 3 runs (42 atoms, 20 k-points): from 9 s (bands at 17 k-points) to 20 s (bands at 75 k-points) on 16 vCPUs (AMD EPYC), summing to 48 s.", "r²SCAN+SOC single point with band energies (42 atoms, 20 k-points, with a search for the band edges over many further k-points): 35 s on 16 vCPUs (AMD EPYC).", "Together these used 43 vCPU-minutes.", "Of these, the runs added for a study of the band edges with spin–orbit coupling (methods run: r²SCAN, r²SCAN+SOC) used 27 vCPU-minutes.", "A calculation may also rest on runs that weren't added for it."]}}